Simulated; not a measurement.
{"formula": "CaTiF5", "space_group": "C2/c", "property": "surface energy and band edges", "of": {"face": "(0 0 1)", "termination": "half a plane of CaF, with F at 0.91 Å beneath it as cut"}, "method": {"name": "r²SCAN+U (U = 1.4 eV on Ti) on a slab, with HSE06 for the band edges that are marked so", "program": "dft", "known_error": "Magnets with a gap are untested, and on ten faces of other crystals ionisation energies were on average 0.8 eV too low in r²SCAN and 0.4 eV off in HSE06, and up to 1.7 and 1.1 too low. No slab in those tests had a U."}, "notes": ["The slab was started in the crystal's magnetic order, and no other was tried at the face.", "The band edges are the crystal's own, and leave out the face's states in the gap.", "The moments are sizes, for each element's outermost atoms, however deep those lie. Each is within a sphere whose radius is about 0.4 of its atom's shortest bond, so a change in that bond at the face changes the value by that alone.", "The cut leaves half of one plane on each side, and a face that ends in a whole plane can have very different values.", "The cut breaks 10.0 Ca–F (2.23 to 2.44 Å) and 3.3 Ti–F (2.02 Å) bonds per nm², for the two new faces together.", "The slab is bare and stoichiometric. A learned potential (PET-OMat) chose its cut and starting positions, from which r²SCAN+U relaxed it, with its middle held. A reconstruction may have been missed.", "The remaining notes are on the crystal's structure and ground state.", "In our tests on five chlorides and bromides, the gap in r²SCAN with a U was up to 1.5 eV too narrow. We have tested no fluoride, whose gap may be several eV too narrow.", "r²SCAN+U can choose the wrong magnetic order, or give one to a crystal that really has none.", "A U can give moments to a compound with one d electron that really has none, as it does the metal SrVO₃, and VO₂, whose ions really pair."], "caution": "Some of these results are doubtful; see the notes after them.", "values": {"surface_energy_J_per_m2": 0.77, "ionisation_energy_eV": 5.91, "electron_affinity_eV": 3.83, "ionisation_energy_hse06_eV": 6.61, "electron_affinity_hse06_eV": 3.27, "gap_at_face_eV": 1.47, "filled_surface_states_above_valence_top_eV": 0.61, "tensile_surface_stress_averaged_over_directions_N_per_m": -0.5, "outer_atoms_move_out_from_slab_middle_A": {"F": -0.15, "Ca": -1.3}, "moment_within_spheres_of_topmost_atoms_μB": {"Ti": 0.64}, "their_moment_within_spheres_in_the_crystal_μB": {"Ti": 0.7}}, "structure": {"cell": {"a": 9.088, "b": 6.613, "c": 7.679, "beta": 114.88}, "sites": [["Ca", "4e", 0, 0.4579, 0.25], ["Ti", "4a", 0, 0, 0], ["F", "4e", 0, 0.0966, 0.25], ["F", "8f", 0.0115, 0.3013, 0.9688], ["F", "8f", 0.2295, 0.021, 0.6191]], "relaxed_in": "r²SCAN+U (U = 1.4 eV on Ti)", "starting_structure": "a measured one from the Crystallography Open Database", "slab": {"atoms": 84, "thickness_A": 20.9, "surface_cell": {"a": 6.61, "b": 9.09, "gamma": 90.0}}}, "ground_state": {"method": "r²SCAN+U", "program": "dft", "energy_above_hull_meV_per_atom": 0, "magnetic_order": "ferromagnetic", "kind_of_order_is_decided_in_this_method": false}, "notes_on_the_results": {"notes": ["Relaxing moves Ca atoms by up to 1.6 Å, so the values are of a face that has rearranged, and may no longer end as it was cut.", "In HSE06 the crystal and the slab may have their open shells in different states, so its band edges are less sure.", "In the slab's middle, the orbitals that have a U started from the crystal's own filling. Near its faces they went on from a thinner slab's, which had started from that too. The free atoms were slightly shaken. Some or all of the outer Ti ions ended in another filling than the crystal's. The outer ions' other fillings weren't searched, and one may lie lower.", "Another cut of this face, which the learned potential puts about as low or lower, wasn't calculated to the end or failed a check.", "The remaining notes are on the crystal's structure and ground state.", "The magnetic order is undecided, since the lowest states are too close to rank with confidence."]}, "run_times": {"this_property": ["The learned potential PET-OMat, first guess at the structure, which DFT may not use (14 atoms): 8 s on 4 vCPUs (AMD EPYC).", "The learned potential PET-OMat, screening and relaxations of candidate slabs, 4 runs: from 1.9 min (at most 96 atoms, 1 face) to 8.6 min (at most 96 atoms, 15 faces) on 16 vCPUs (AMD EPYC), summing to 17 min.", "r²SCAN+U relaxation in a fixed cell, 9 runs (spin-polarised): from 13 s (14 atoms, 60 k-points, 5 steps) to 7.8 min (56 atoms, 6 k-points, cell with vacuum, 21 steps) on 16 vCPUs, summing to 30 min.", "r²SCAN+U single point, 3 runs (14 atoms, spin-polarised): from 19 s (4×4×4 k-mesh) to 26 s (64 k-points) on 4 vCPUs (Intel Xeon), summing to 67 s.", "r²SCAN+U single point, 14 runs (spin-polarised): from 26 s (28 atoms, 6 k-points, cell with vacuum) to 18 min (42 atoms, 100 k-points, cell with vacuum) on 16 vCPUs, summing to 35 min.", "r²SCAN+U single point with band energies, 3 runs (spin-polarised, cell with vacuum): from 2.7 min (84 atoms, 8 k-points, bands at 22 k-points) to 6.9 min (84 atoms, 12 k-points, bands at 17 k-points) on 16 vCPUs, summing to 14 min.", "r²SCAN+U single point with band energies (14 atoms, 45 k-points, bands at 1 k-point, spin-polarised): 15 s on 4 vCPUs (Intel Xeon).", "HSE06 single point with band energies (14 atoms, 45 k-points, bands at 1 k-point, spin-polarised): 35 s on 16 vCPUs (Intel Xeon).", "HSE06 single point, 3 runs (spin-polarised, cell with vacuum): from 9.2 min (28 atoms, 6 k-points) to 71 min (56 atoms, 6 k-points) on 16 vCPUs (AMD EPYC), summing to 2.0 h.", "Together these used 58 vCPU-hours.", "These runs were for 4 cuts of its faces together."]}}